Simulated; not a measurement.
{"formula": "BiMnIn2S6", "space_group": "P-1", "property": "phonon spectrum", "method": {"name": "harmonic phonons by finite displacements in r²SCAN", "program": "The DFT code for the forces and phonopy 4.13 for the interpolation, with our own scripts for the force constants and sums", "known_error": "In our tests of r²SCAN on magnetic insulators, mostly with a U, the highest optical frequency at Γ, without any longitudinal shift, was typically 1% from the measured one and at worst 35% (17 crystals), and the entropy, which lacks the spins' part, up to 22% too low (4)."}, "notes": ["The force constants are from frozen waves at 8 distinct wavevectors, on a superlattice that is at least 13 Å across.", "The sums over the modes are given whether or not the crystal survives to each temperature, and leave out anharmonicity, thermal expansion and the spins' part.", "An instability between the calculated wavevectors could be missed, as could a weak one to a uniform strain.", "The Debye temperature is that of a Debye spectrum with the same mean frequency, and can lie far from the usual one, which rests on the sound waves.", "Wavevectors q are in the reciprocal axes of the conventional cell.", "The vibrations are calculated without spin–orbit coupling, which can shift them with such heavy atoms.", "The remaining notes are on the crystal's structure and ground state.", "Without spin–orbit coupling, the gap in r²SCAN of a compound of Pb, Bi or Po can be far wider than the real one, as it is in PbTe and Bi₂Te₃.", "r²SCAN can choose the wrong magnetic order, or give one to a crystal that really has none."], "caution": "Some of these results are doubtful; see the notes after them.", "values": {"has_imaginary_modes": false, "highest_frequency_cm-1": 350, "optical_frequencies_at_gamma_cm-1": [40, 41, 52, 53, 54, 61, 62, 67, 70, 73, 76, 81, 82, 89, 100, 103, 105, 110, 121, 125, 126, 130, 137, 151, 164, 167, 169, 179, 183, 185, 188, 194, 205, 207, 211, 222, 228, 250, 260, 263, 268, 275, 282, 292, 294, 307, 307, 310, 320, 323, 324, 326, 329, 335, 339, 342, 345], "frequencies_at_zone_boundary_cm-1": {"q = (1/2, 0, 1/2)": [29, 39, 43, 45, 50, 56, 56, 58, 62, 67, 68, 70, 72, 75, 83, 84, 90, 91, 99, 102, 103, 110, 126, 135, 138, 143, 152, 160, 167, 170, 172, 178, 184, 193, 194, 209, 211, 216, 217, 223, 251, 252, 272, 276, 288, 294, 295, 302, 303, 304, 314, 315, 322, 323, 328, 330, 335, 338, 343, 349], "q = (0, 1/2, 1/2)": [30, 33, 39, 40, 47, 49, 55, 56, 57, 65, 68, 72, 78, 81, 85, 90, 90, 93, 103, 110, 118, 118, 120, 122, 134, 142, 148, 162, 163, 170, 173, 177, 185, 192, 192, 205, 207, 214, 223, 226, 252, 263, 263, 268, 275, 275, 299, 304, 307, 310, 322, 323, 326, 327, 331, 333, 334, 337, 342, 347], "q = (0, 0, 1/2)": [30, 31, 38, 38, 46, 54, 55, 59, 61, 63, 67, 70, 72, 75, 79, 87, 88, 90, 95, 104, 110, 115, 122, 127, 139, 143, 155, 167, 173, 174, 177, 178, 184, 188, 191, 209, 211, 211, 225, 230, 259, 261, 262, 271, 278, 287, 289, 301, 308, 308, 313, 322, 323, 325, 326, 331, 336, 341, 344, 350], "q = (0, 1/2, 0)": [34, 34, 37, 40, 46, 50, 53, 56, 63, 67, 67, 73, 75, 80, 81, 83, 87, 92, 104, 105, 114, 116, 120, 130, 133, 134, 153, 159, 162, 172, 177, 178, 182, 187, 194, 209, 210, 213, 225, 227, 250, 256, 266, 267, 275, 286, 296, 303, 306, 315, 316, 322, 324, 326, 326, 330, 338, 340, 344, 349], "q = (1/2, 1/2, 0)": [36, 39, 44, 47, 50, 56, 57, 60, 60, 62, 65, 68, 74, 76, 83, 86, 96, 96, 98, 106, 109, 114, 131, 132, 137, 139, 145, 151, 158, 160, 174, 177, 183, 193, 199, 199, 206, 214, 220, 226, 246, 258, 272, 274, 288, 294, 296, 301, 307, 311, 316, 317, 320, 322, 329, 332, 335, 336, 343, 349], "q = (1/2, 0, 0)": [38, 39, 42, 46, 48, 55, 56, 58, 63, 64, 66, 68, 72, 75, 77, 79, 89, 98, 99, 102, 107, 109, 128, 133, 139, 143, 150, 150, 166, 170, 177, 180, 191, 193, 194, 207, 212, 212, 222, 222, 246, 255, 272, 275, 288, 290, 299, 300, 304, 305, 314, 317, 319, 320, 329, 330, 335, 337, 347, 349], "q = (1/2, 1/2, 1/2)": [40, 43, 44, 45, 48, 52, 52, 62, 67, 68, 69, 70, 76, 77, 84, 87, 88, 91, 96, 100, 116, 117, 129, 132, 138, 142, 147, 158, 161, 166, 168, 181, 182, 187, 195, 200, 212, 214, 217, 223, 247, 250, 274, 280, 286, 292, 299, 305, 306, 307, 315, 317, 322, 322, 329, 331, 333, 335, 346, 346]}, "dispersion_cm-1": {"(ζ, 0, 0)": {"ζ = 0": [0, 0, 0, 40, 41, 52, 53, 55, 61, 62, 67, 70, 73, 76, 81, 82, 89, 100, 103, 105, 109, 121, 125, 126, 130, 137, 151, 164, 167, 169, 179, 183, 185, 188, 194, 205, 207, 211, 222, 228, 250, 260, 263, 268, 275, 282, 292, 294, 307, 307, 310, 320, 323, 324, 326, 329, 335, 339, 342, 345], "ζ = 1/4*": [25, 28, 41, 42, 50, 53, 55, 60, 62, 64, 65, 70, 73, 74, 79, 81, 86, 93, 96, 102, 108, 112, 129, 131, 134, 140, 154, 159, 171, 173, 176, 179, 182, 192, 197, 205, 210, 212, 217, 227, 246, 258, 267, 273, 281, 289, 296, 300, 302, 307, 313, 317, 321, 322, 328, 331, 335, 339, 340, 348], "ζ = 1/2": [38, 39, 42, 46, 48, 55, 56, 58, 63, 64, 66, 68, 72, 75, 77, 79, 89, 98, 99, 102, 107, 109, 128, 133, 139, 143, 150, 150, 166, 170, 177, 180, 191, 193, 194, 207, 212, 212, 222, 222, 246, 255, 272, 275, 288, 290, 299, 300, 304, 305, 314, 317, 319, 320, 329, 330, 335, 337, 347, 349]}, "(0, ζ, 0)": {"ζ = 0": [0, 0, 0, 40, 41, 52, 53, 55, 61, 62, 67, 70, 73, 76, 81, 82, 89, 100, 103, 105, 109, 121, 125, 126, 130, 137, 151, 164, 167, 169, 179, 183, 185, 188, 194, 205, 207, 211, 222, 228, 250, 260, 263, 268, 275, 282, 292, 294, 307, 307, 310, 320, 323, 324, 326, 329, 335, 339, 342, 345], "ζ = 1/4*": [19, 22, 35, 37, 45, 50, 54, 56, 61, 65, 67, 68, 69, 78, 82, 84, 92, 97, 103, 105, 111, 118, 124, 128, 131, 138, 151, 161, 165, 171, 178, 181, 184, 186, 193, 208, 210, 211, 224, 227, 250, 258, 265, 267, 275, 285, 293, 300, 306, 310, 314, 321, 324, 325, 327, 329, 335, 338, 345, 347], "ζ = 1/2": [34, 34, 37, 40, 46, 50, 53, 56, 63, 67, 67, 73, 75, 80, 81, 83, 87, 92, 104, 105, 114, 116, 120, 130, 133, 134, 153, 159, 162, 172, 177, 178, 182, 187, 194, 209, 210, 213, 225, 227, 250, 256, 266, 267, 275, 286, 296, 303, 306, 315, 316, 322, 324, 326, 326, 330, 338, 340, 344, 349]}, "(0, 0, ζ)": {"ζ = 0": [0, 0, 0, 40, 41, 52, 53, 55, 61, 62, 67, 70, 73, 76, 81, 82, 89, 100, 103, 105, 109, 121, 125, 126, 130, 137, 151, 164, 167, 169, 179, 183, 185, 188, 194, 205, 207, 211, 222, 228, 250, 260, 263, 268, 275, 282, 292, 294, 307, 307, 310, 320, 323, 324, 326, 329, 335, 339, 342, 345], "ζ = 1/4*": [19, 21, 31, 39, 46, 50, 54, 55, 59, 63, 66, 70, 73, 75, 80, 85, 88, 97, 102, 104, 109, 117, 121, 128, 138, 139, 155, 164, 169, 172, 178, 183, 183, 188, 192, 208, 208, 211, 224, 229, 255, 260, 263, 268, 276, 285, 290, 298, 307, 309, 310, 321, 323, 325, 327, 330, 335, 340, 344, 349], "ζ = 1/2": [30, 31, 38, 38, 46, 54, 55, 59, 61, 63, 67, 70, 72, 75, 79, 87, 88, 90, 95, 104, 110, 115, 122, 127, 139, 143, 155, 167, 173, 174, 177, 178, 184, 188, 191, 209, 211, 211, 225, 230, 259, 261, 262, 271, 278, 287, 289, 301, 308, 308, 313, 322, 323, 325, 326, 331, 336, 341, 344, 350]}}, "density_of_states": {"bin_width_cm-1": 20, "percent_of_modes": [0, 4, 9, 11, 8, 5, 5, 4, 7, 6, 6, 2, 3, 4, 5, 7, 10, 4]}, "mean_frequency_cm-1": 181, "mean_frequency_by_element_cm-1": {"Bi": 75, "Mn": 174, "In": 120, "S": 220}, "debye_temperature_of_the_mean_frequency_K": 347, "widest_gap_cm-1": 10, "branch_groups": [{"branches": 40, "range_cm-1": [0, 231], "kinetic_energy_percent": {"S": 48, "In": 26, "Bi": 15, "Mn": 12}}, {"branches": 20, "range_cm-1": [241, 350], "kinetic_energy_percent": {"S": 85}}], "zero_point_energy_meV_per_atom": 33.6, "vibrational_free_energy_meV_per_atom": {"50 K": 33, "100 K": 28, "200 K": 7, "298 K": -23, "600 K": -160, "1000 K": -401}, "vibrational_entropy_J_per_K_mol_atoms": {"50 K": 5.2, "100 K": 13.0, "200 K": 25.7, "298 K": 34.5, "600 K": 51.2, "1000 K": 63.8}, "isochoric_heat_capacity_J_per_K_mol_atoms": {"50 K": 8.0, "100 K": 14.9, "200 K": 21.1, "298 K": 23.0, "600 K": 24.4, "1000 K": 24.8}, "isochoric_specific_heat_at_298_K_J_per_g_K": 0.336, "mean_on_site_force_constant_N_per_m": {"Bi": 101, "Mn": 119, "In": 146, "S": 108}, "rms_displacement_along_one_axis_at_298_K_Å": null, "rms_displacement_along_one_axis_at_0_K_Å": null, "rms_displacement_by_axis_at_298_K_Å": null}, "structure": {"cell": {"a": 6.741, "b": 8.269, "c": 8.802, "alpha": 87.78, "beta": 81.29, "gamma": 83.08}, "sites": [["Bi", "2i", 0.2454, 0.0947, 0.403], ["Mn", "2i", 0.2494, 0.7383, 0.7705], ["In", "2i", 0.2073, 0.5875, 0.2599], ["In", "2i", 0.2909, 0.2312, 0.9151], ["S", "2i", 0.0739, 0.1247, 0.138], ["S", "2i", 0.1347, 0.4699, 0.7799], ["S", "2i", 0.1376, 0.7724, 0.4841], ["S", "2i", 0.3448, 0.0137, 0.7135], ["S", "2i", 0.3679, 0.7333, 0.0347], ["S", "2i", 0.4336, 0.3695, 0.3651]], "relaxed_in": "r²SCAN", "starting_structure": "a calculated one from the Alexandria database"}, "ground_state": {"method": "r²SCAN", "program": "dft", "energy_above_hull_meV_per_atom": 94, "magnetic_order": "antiferromagnetic"}, "notes_on_the_results": {"notes": ["No Born charges could be had, so the LO–TO splitting is left out near Γ, and the top of each band of modes may be too low. So may the highest frequency, and any gap between the bands may be too wide or not be real.", "No mode is imaginary at the wavevectors that were calculated. Between them the interpolation dips to 9i cm⁻¹ in a few modes, which is probably its own error. Calculated directly at q = (0, 1/6, 1/6), where it gave 8i, the lowest mode is 14 cm⁻¹.", "The zone's boundary is listed only where a wave doubles the cell. The softest mode there has 46% of its kinetic energy on S, 39% on Bi and 15% on In. S moves furthest.", "The displacements are unsettled and may be far off, and the sums at 50 to 200 K are less sure than the rest, since they rest on the longest waves, which the interpolation makes too soft.", "The forces are those of its calculated antiferromagnetic order at 0 K.", "The dispersion's lines are in the reciprocal axes of the conventional cell, and run from Γ up to the wave that doubles the primitive cell. A point with * is interpolated, which is least sure for the lowest branches, and can make a real mode imaginary. Here the interpolation may well make the lowest modes too soft. Without the LO–TO splitting, its longitudinal modes may be too low at ζ = 0, and any interpolated point is less sure.", "The remaining notes are on the crystal's structure and ground state.", "The crystal's relaxation began in space group C2/c with 20 atoms in the primitive cell, and didn't keep that symmetry.", "The ground state's band edges weren't searched for again with spin–orbit coupling, so its gap with that may be too wide."]}, "run_times": {"this_property": ["r²SCAN single point, 272 runs (spin-polarised): from 68 s (40 atoms, 64 k-points) to 15 min (80 atoms, 32 k-points) on 16 vCPUs, summing to 29 h.", "r²SCAN single point, 30 runs (240 atoms, 12 k-points, spin-polarised): 13 to 30 min each on 32 vCPUs (Intel Xeon), summing to 9.3 h.", "PBEsol+U single point, 3 runs (40 atoms, spin-polarised): from 11 s (12 k-points) to 1.9 min (120 k-points) on 16 vCPUs (Intel Xeon), summing to 2.5 min.", "PBEsol+U search for the lowest filling of the orbitals (40 atoms, 4 k-points, spin-polarised, light settings): 74 s on 4 vCPUs (Intel Xeon).", "PBEsol+U relaxation, 2 runs (40 atoms, spin-polarised): 68 s (48 k-points, 2 steps) and 95 s (24 k-points, 9 steps) on 16 vCPUs (Intel Xeon).", "PBEsol+U single point with band energies (40 atoms, 120 k-points, bands at 154 k-points, spin-polarised): 4.3 min on 16 vCPUs (Intel Xeon).", "phonopy, phonon spectrum and thermal properties from given force constants (20 atoms): 3 s on 4 vCPUs (AMD EPYC).", "phonopy, phonon density of states from given force constants (20 atoms): 2 s on 4 vCPUs (AMD EPYC).", "phonopy, phonon dispersion from given force constants (20 atoms): 2 s on 4 vCPUs (AMD EPYC).", "Together these used 760 vCPU-hours."]}}